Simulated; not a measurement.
{"material": "amorphous Zn₆₅In₃₀Ga₅ oxide", "family": "amorphous oxide semiconductors", "design": {"base": "Zn", "second": "Ga", "second_percent": 5, "third": "In", "third_percent": 30, "fourth": null, "fourth_percent": 0}, "nominal_atomic_percent": {"Ga": 2.3, "In": 13.79, "O": 54.02, "Zn": 29.89}, "method": "One cell of this glass, which learned potentials quenched from the melt and DFT then relaxed. One cell's values scatter about the glass's. Springs kept the hot anions from pairing. So fast a quench leaves more disorder than a real glass has, and the composition may really crystallise or unmix. VASP then calculated the cells in r²SCAN+rVV10 at one k-point, without spin. A cell counts as relaxed if no force is over 0.15 eV/Å. A learned potential proposes how the ions follow a strain or a field, and directions in which it slides are pinned. That can leave one cell's modulus a fifth too high. The moduli are Voigt's averages, an upper bound. Neighbours are counted within 1.32 times the cation's usual distance to its three nearest anions, and their means are over the cations. The mean bond length averages each kind of bond's median. The formation energy is from the elements' crystals and molecules, whose runs had their own cutoff and k-meshes, with no correction. The electrons' responses are plain r²SCAN's. ε∞ is from our DFT code, by perturbation theory on a 3×3×3 mesh, with the cells as VASP had relaxed them. The ions' part of κ is VASP's, with Born charges from a finite field at one k-point. The spectrum is VASP's, of independent electrons on a 3×3×3 mesh, with the empty bands raised by HSE06's shift. Tauc's line is fitted where α is 30,000 to 200,000 per cm, and no gap is given where it ends well below the cells' lowest transitions. The index is at 633 nm, from our DFT code's ε∞, with that spectrum's dispersion.", "check_against_measurements": {"summary": "Against measurements on dense films and bulk glasses of oxides and oxynitrides, this method's mean error, and its root-mean-square error in a change, were: density 1% low and 5% (45 cases); Young's modulus 18% low and 21% (29 cases); index 1% high and 3% (34 cases); dielectric constant κ 3% low and 37% (76 cases); Tauc gap 13% low and 23% (31 cases, and 1 with no value). Over amorphous materials of all sorts, they were 1% high and 2% for 50 bond lengths, and 1% high and 13% for 53 coordination numbers. No formation energy or thermal conductivity was compared. Those cases had ε∞ from VASP's finite field at one k-point, so the index and κ with our DFT code's ε∞ haven't been compared with measurements.", "properties": {"density": {"bar": "met", "least_change_taken_as_resolved": "12%"}, "Young's modulus": {"bar": "missed, with an error in a change of 21% (23% among films), against a bar of 11% and 64% for predicting no change", "least_change_taken_as_resolved": "26%"}, "refractive index": {"bar": "missed, with an error in a change of 4.1% among films, against a bar of 3.5% and 19% for predicting no change", "least_change_taken_as_resolved": "7%"}, "dielectric constant κ": {"bar": "missed, with an error in a change of 37% (45% among films), against a bar of 15% and 90% for predicting no change", "least_change_taken_as_resolved": "57%"}, "mean bond length": {"bar": "missed, with an error in a change of 2.7% among films, against a bar of 2% and 22% for predicting no change", "least_change_taken_as_resolved": "4%"}, "mean coordination number": {"bar": "missed, with an error in a change of 13% (15% among films), against a bar of 10% and 69% for predicting no change", "least_change_taken_as_resolved": "17%"}}}, "atoms_in_the_cell": {"Ga": 2, "In": 14, "O": 54, "Zn": 30}, "density_g_per_cm3": 6.057, "youngs_modulus_gpa": 100.341, "mean_coordination": 4.522, "mean_bond_length_angstrom": 2.044, "formation_energy_ev_per_atom": -1.644, "static_dielectric_constant": 14.656, "refractive_index": 2.184, "bulk_modulus_gpa": 111.625, "shear_modulus_gpa": 37.158, "electronic_dielectric_constant": 4.408, "hse06_gap_between_levels_at_gamma_ev": 2.301, "failures": [], "structure_from_the_learned_potential": {"cubic_cell_side_angstrom": 10.816, "positions_angstrom": {"Ga": [[6.068, 0.107, 1.351], [4.073, 3.844, 5.29]], "In": [[2.57, 8.39, 4.47], [5.498, 0.499, 6.603], [6.732, 4.615, 1.267], [0.86, 2.849, 5.881], [3.613, 0.797, 3.996], [8.925, 2.242, 0.925], [4.759, 10.106, 9.477], [0.17, 8.553, 1.651], [8.941, 3.471, 8.919], [8.479, 1.915, 6.087], [4.647, 7.886, 7.15], [4.307, 5.403, 9.868], [0.501, 0.807, 3.346], [8.802, 7.476, 4.033]], "O": [[6.087, 9.261, 0.526], [0.232, 6.309, 7.341], [9.082, 9.067, 0.706], [4.018, 6.563, 0.862], [1.572, 7.347, 2.866], [8.457, 5.705, 5.017], [5.395, 4.875, 5.97], [0.91, 7.495, 10.703], [2.288, 5.389, 9.175], [3.443, 9.505, 0.178], [2.648, 3.836, 6.573], [9.982, 1.714, 9.763], [3.471, 4.568, 3.714], [8.692, 4.092, 1.936], [7.265, 2.336, 7.757], [10.205, 9.778, 3.269], [0.067, 4.365, 4.496], [9.196, 8.539, 5.787], [6.25, 7.827, 5.643], [10.291, 4.749, 10.111], [0.924, 10.274, 0.491], [2.273, 2.439, 10.098], [6.329, 5.821, 2.924], [3.178, 1.661, 1.98], [1.909, 2.109, 4.223], [9.88, 6.748, 2.377], [5.961, 9.55, 7.817], [1.62, 1.301, 7.34], [7.451, 8.634, 2.982], [9.92, 3.306, 7.006], [3.115, 7.023, 6.05], [7.769, 2.84, 4.397], [10.282, 1.116, 5.241], [0.105, 9.621, 8.587], [7.253, 0.222, 5.529], [7.666, 0.898, 1.918], [7.5, 3.13, 10.488], [4.812, 3.708, 8.688], [4.483, 1.078, 8.28], [2.158, 10.222, 3.264], [4.848, 4.069, 0.667], [7.98, 5.116, 7.981], [5.457, 0.027, 3.108], [4.314, 8.017, 3.258], [5.331, 1.023, 10.78], [3.148, 9.141, 8.322], [10.788, 1.936, 1.739], [1.139, 9.207, 5.87], [8.542, 8.045, 8.424], [4.837, 2.099, 5.121], [1.445, 4.695, 1.537], [5.425, 6.755, 8.747], [7.64, 6.257, 0.187], [3.938, 10.147, 5.573]], "Zn": [[6.017, 2.273, 9.362], [4.485, 8.365, 1.339], [5.813, 8.959, 4.078], [2.142, 6.479, 1.07], [2.408, 10.323, 6.926], [9.46, 5.582, 0.854], [10.705, 8.211, 7.146], [6.476, 5.932, 4.863], [7.554, 8.763, 6.877], [2.342, 3.372, 2.679], [9.481, 5.328, 6.629], [0.843, 1.354, 0.082], [9.041, 4.149, 3.859], [1.789, 9.081, 9.793], [3.949, 2.423, 0.39], [10.27, 10.023, 5.298], [0.18, 0.738, 8.427], [7.435, 7.93, 1.084], [3.132, 2.553, 8.192], [6.306, 4.209, 7.465], [9.413, 9.117, 9.697], [6.654, 1.402, 3.935], [1.331, 4.088, 10.479], [0.664, 5.64, 3.242], [4.403, 5.989, 2.823], [2.636, 10.681, 1.405], [8.573, 10.112, 2.348], [0.435, 6.277, 9.264], [7.364, 6.654, 9.056], [2.194, 5.706, 7.114]]}}, "structure_relaxed_by_dft": {"cubic_cell_side_angstrom": 10.782, "positions_angstrom": {"Ga": [[6.044, 0.102, 1.337], [4.046, 3.84, 5.285]], "In": [[2.563, 8.363, 4.454], [5.514, 0.517, 6.589], [6.712, 4.593, 1.258], [0.855, 2.835, 5.864], [3.603, 0.8, 3.991], [8.903, 2.247, 0.922], [4.761, 10.039, 9.445], [0.154, 8.529, 1.653], [8.911, 3.453, 8.896], [8.453, 1.901, 6.062], [4.649, 7.843, 7.108], [4.298, 5.384, 9.842], [0.511, 0.802, 3.322], [8.743, 7.476, 4.027]], "O": [[6.075, 9.227, 0.49], [0.234, 6.275, 7.313], [9.043, 9.061, 0.721], [4.016, 6.539, 0.852], [1.565, 7.333, 2.853], [8.422, 5.7, 4.997], [5.353, 4.894, 5.977], [0.876, 7.474, 10.672], [2.281, 5.376, 9.156], [3.427, 9.447, 0.171], [2.63, 3.82, 6.57], [9.933, 1.692, 9.731], [3.45, 4.551, 3.696], [8.669, 4.08, 1.926], [7.217, 2.294, 7.718], [10.17, 9.752, 3.269], [0.061, 4.366, 4.517], [9.181, 8.518, 5.773], [6.248, 7.802, 5.625], [10.253, 4.716, 10.072], [0.916, 10.232, 0.503], [2.252, 2.417, 10.049], [6.323, 5.802, 2.906], [3.157, 1.645, 1.968], [1.908, 2.108, 4.209], [9.837, 6.736, 2.386], [5.972, 9.525, 7.791], [1.614, 1.292, 7.291], [7.4, 8.63, 2.97], [9.889, 3.277, 6.997], [3.109, 6.994, 6.015], [7.724, 2.864, 4.405], [10.245, 1.128, 5.204], [0.123, 9.603, 8.558], [7.243, 0.215, 5.483], [7.626, 0.93, 1.924], [7.465, 3.118, 10.453], [4.796, 3.686, 8.676], [4.433, 1.04, 8.241], [2.156, 10.184, 3.26], [4.828, 4.046, 0.683], [7.958, 5.087, 7.951], [5.423, 0.04, 3.093], [4.302, 7.994, 3.254], [5.296, 1.009, 10.73], [3.16, 9.076, 8.29], [10.761, 1.941, 1.73], [1.151, 9.177, 5.857], [8.561, 8.019, 8.411], [4.822, 2.099, 5.12], [1.415, 4.69, 1.531], [5.418, 6.734, 8.722], [7.621, 6.227, 0.183], [3.966, 10.094, 5.548]], "Zn": [[5.994, 2.238, 9.329], [4.493, 8.333, 1.344], [5.778, 8.973, 4.098], [2.138, 6.466, 1.063], [2.427, 10.289, 6.912], [9.458, 5.571, 0.858], [10.667, 8.179, 7.13], [6.446, 5.906, 4.843], [7.553, 8.739, 6.866], [2.316, 3.363, 2.649], [9.457, 5.301, 6.586], [0.839, 1.336, 0.078], [9.006, 4.156, 3.838], [1.786, 9.044, 9.748], [3.925, 2.409, 0.379], [10.261, 10.002, 5.292], [0.18, 0.747, 8.387], [7.418, 7.896, 1.084], [3.118, 2.538, 8.158], [6.277, 4.202, 7.453], [9.41, 9.113, 9.686], [6.639, 1.422, 3.885], [1.323, 4.069, 10.438], [0.653, 5.636, 3.256], [4.39, 5.974, 2.821], [2.64, 10.628, 1.398], [8.533, 10.11, 2.369], [0.413, 6.26, 9.233], [7.364, 6.635, 9.023], [2.189, 5.693, 7.096]]}}, "run_times": ["melt and quench on the learned potential PET-MAD-S 1.6, 6 runs (98 to 100 atoms): 4,355 to 5,673 s each on 4 vCPUs (Intel Xeon).", "r²SCAN response to a field in our DFT code, 4 runs (98 to 100 atoms): 26 to 36 s each on one H100."]}